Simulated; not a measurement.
{"property": "capture of carriers at a defect's level", "host": "Hf₀.₅Zr₀.₅O₂ in hafnia's polar orthorhombic form, with Hf and Zr in alternate (001) planes", "formula": "HfZrO4", "space_group": "Pc", "defect": "Rh on a site of Hf", "symbol": "Rh_Hf", "level": "(-2/-3)", "method": "Every value is calculated by DFT, and not measured, in our plane-wave PAW DFT code. Each is under its method's name: the screened hybrid HSE06; DD-r²SCAN, which is r²SCAN with a share of 1/ε∞ = 0.205 of unscreened exact exchange; the middle-range hybrid HISS; or plain r²SCAN, whose gap is too narrow. The cell has 144 sites, on r²SCAN's lattice, with one mean-value k-point and smooth cutoffs centred on 510 eV (HSE06 and HISS) and 540 eV (DD-r²SCAN and r²SCAN). Each charge's start came from a search of many sites, shapes and spins in r²SCAN and HSE06. HSE06 relaxed those starts. To find two states that a downhill path joins, one charge's structure is then given the other charge and relaxed. Each method relaxed both states at those spins, and followed each along the line through the minima, with closed shells kept unpolarised. Lower electronic states were searched for at both minima's structures, and not at the other points. The points take a looser SCF tolerance than the default, which moved a test's energy by under 0.2 meV. Where the carrier leaves its orbital on the defect, the difference of the two curves is extended as a straight line. Levels have Kumagai and Oba's correction (Phys. Rev. B 89, 195205), and count from that method's own band edges. The ions beyond the cell are added, as a second vibration that a point charge displaces, to the relaxation energies, Huang–Rhys factors, light, barriers and cross-sections. Cross-sections follow Alkauskas, Yan and Van de Walle (Phys. Rev. B 90, 075202), on each method's anharmonic curves. All take HSE06's electron–phonon coupling with the bands within 26 meV of the edge, uncorrected for the cell's charge, and a point charge's Sommerfeld factor at HSE06's harmonic mean mass. That analysis is by our own code. There is no spin–orbit coupling, dispersion term, vibrational entropy or narrowing of the gap by vibrations.", "lab_check": {"result": "This kind missed most of the marks that were set before it was compared with measurements. Only its levels passed. The figures are HSE06's, mostly for Si, Ge and GaN, and no gate oxide or silicon nitride was checked.", "levels": "Passed in HSE06 and DD-r²SCAN, and missed in the other two. 55 of 57 were found, and missed by 0.13 eV on average (10% of the gap), and by up to 0.67. DD-r²SCAN's missed by 0.13, HISS's by 0.18 and r²SCAN's by 0.28. Differences within a host missed by 0.14 eV, which is 90% of their mean size, though those over 0.2 eV had the right sign in 93% of pairs. The only three in oxides (Ga₂O₃ and ZnO) were all about 0.4 eV too shallow (34 to 71% of their depth). HSE06's gaps of GaN and AlN are 8% too narrow, and the other hybrids' 5 to 16% too wide. Oxides' gaps may be further off.", "relaxation_energies": "Missed. 20 were too large by 0.17 eV on average (53% of the measured mean), as an offset and not a factor, and the other hybrids' were larger still. In GaN about 0.07 eV of that comes from how the measured ones are defined. Changes within a host were good to 28%, and those over 0.1 eV had the right sign in 96% of pairs. Ten phonon energies were 37% too low, largely as they leave out the ions beyond the cell.", "light": "Missed. All 16 energies were too low, by 0.45 eV on average (17%; DD-r²SCAN's missed by 12% and HISS's by 11%) and by up to 1.3 in ZnO, though changes over 0.2 eV within a host all had the right sign. Ten widths in GaN were within 11% on average, but their order was unreliable.", "cross_sections": "Missed badly. 30 of 44 got a value. The 16 that release under three times their relaxation energy were off by a median factor of 10, and by up to 10⁵. The other 14 were off by a median factor of about 6,000, and by up to 10¹⁰ or more, nearly all too low, as were all 7 at attractive centres.", "barriers": "Missed. The cross-sections' own had a value for only 11, which missed by 0.02 eV on average, or as much as their size. Of the 16 classical barriers on the curves, 8 were under 0.1 eV, and the rest were 0.12 to 2.3 eV. So a high barrier or a small cross-section here doesn't show that the real capture is slow."}, "known_error": "A random sample, of 69 levels of 25 defects, was repeated in HSE06 in a cell about twice as large, at one k-point. In gaps over 2 eV the levels moved by 0.3% of the gap on average, the relaxation energies by 1.5% of their mean and the barriers by 5% of theirs. In narrower gaps those were 1.3%, 7% and 27%, the last mostly in a few cases. Cross-sections typically moved under twofold, but at worst by over 10⁵ (in Ge). By the later, fuller set of those repeats, about one in nine distances between the minima, and one in seven Huang–Rhys factors, moved by 10% or more. Searching 26 crossings in all coordinates changed their barriers by about 20% of their mean, and lowered 5 by over 0.1 eV. In a small cell, VASP's HSE06 repeated 172 sums of the two relaxation energies to 0.3% of their mean in the wider gaps, and to 0.5% in the narrower. In one more it ended in another electronic state, and was 55% higher. A barrier that rests on an extended curve is rough. Searching 47 defects again, with three times the random moves, found a state that was over 0.1 eV lower at 5 of their 154 stable charges (3%), all in oxides.", "definitions": "Q is the mass-weighted distance along the straight line from the higher charge's minimum (x = 0) to the lower's (x = 1). A charge's relaxation energy is its energy at the other's structure above its own minimum. Its phonon energy is from the cell's curvature along Q about that minimum, and its Huang–Rhys factor counts the phonons in its relaxation. A barrier on the curves is the least classical energy at which the two states meet, with the carrier at its band's edge. Tunnelling or a crossing off the line can make a real activation energy far lower, and a repulsive centre's field adds to it. Marcus's is (released − λ)²/4λ, for the mean relaxation energy λ, where the two are within twofold. A capture is inverted if it releases more than the final charge's relaxation energy. Light's energies are vertical ones, between the level and that band's edge. They're given where they lie in the gap and both charges keep the carrier on the defect, and don't show that it glows. A width is at half height, for a Gaussian. It takes one vibration along the line for all those in the cell, and so is narrower than they would give wherever soft and stiff ones both take part. A cross-section is for direct capture by many phonons alone, into one final structure, and is the coefficient over √(3kT/m), with the density-of-states mass. It leaves out capture through excited or hydrogen-like states, other vibrations, Auger capture and light, so a real one can be far larger. The carrier is taken to be in its band, though many oxides trap holes by themselves. A host's atom between the sites, with an empty site beside it, has sometimes just swung aside by about 1 Å, with its bonds whole. A small v is a vacancy.", "notes_with_values_in_HSE06_unless_they_name_another_method": ["In this host HSE06 traps a hole with no defect, about 0.35 eV from its band's edge. So a defect binds one only by as much as its level is deeper than that.", "Some of these results are doubtful; see the notes after them."], "band_gap_eV": {"HSE06": 5.62, "DD-r²SCAN": 6.33, "HISS": 6.49, "r²SCAN": 4.47}, "level_above_valence_band_eV": {"HSE06": 3.62, "DD-r²SCAN": 4.12, "HISS": 4.45, "r²SCAN": 2.81}, "distance_between_the_minima_u½Å": {"HSE06": 3.13, "DD-r²SCAN": 3.14, "HISS": 3.0, "r²SCAN": 3.2}, "longest_move_of_an_atom_Å": {"HSE06": 0.43, "DD-r²SCAN": 0.43, "HISS": 0.41, "r²SCAN": 0.44}, "part_of_each_relaxation_energy_from_ions_beyond_the_cell_eV": 0.29, "states": [{"charge": -2, "net_spin_μB": 1, "structure_in_HSE06": "One Rh lies 0.92 Å from a 7-fold site of Hf, with 5 O at 1.99 to 2.56 Å and 2 Zr at 2.84 to 2.94 Å.", "relaxation_energy_eV": {"HSE06": 1.16, "DD-r²SCAN": 1.19, "HISS": 1.2, "r²SCAN": 1.11}, "phonon_energy_meV": {"HSE06": 29, "DD-r²SCAN": 29, "HISS": 30, "r²SCAN": 28}, "Huang_Rhys_factor": {"HSE06": 34.0, "DD-r²SCAN": 35.0, "HISS": 34.0, "r²SCAN": 33.0}}, {"charge": -3, "net_spin_μB": 0, "structure_in_HSE06": "One Rh lies 0.95 Å from a 7-fold site of Hf, with 4 O at 2.00 to 2.08 Å and 2 Zr at 2.73 to 2.84 Å.", "relaxation_energy_eV": {"HSE06": 1.18, "DD-r²SCAN": 1.21, "HISS": 1.22, "r²SCAN": 1.12}, "phonon_energy_meV": {"HSE06": 27, "DD-r²SCAN": 28, "HISS": 29, "r²SCAN": 26}, "Huang_Rhys_factor": {"HSE06": 36.0, "DD-r²SCAN": 36.0, "HISS": 35.0, "r²SCAN": 35.0}}], "electron_capture": {"reaction": "Rh_Hf(-2) + e⁻ → Rh_Hf(-3)", "centre": "repulsive", "energy_released_eV": {"HSE06": 2.0, "DD-r²SCAN": 2.21, "HISS": 2.04, "r²SCAN": 1.66}, "barrier_on_the_curves_eV": {"r²SCAN": 0.07}, "Marcus's_barrier_eV": {"HSE06": 0.15, "DD-r²SCAN": 0.21, "HISS": 0.14, "r²SCAN": 0.07}, "emitted_light_eV": {"HSE06": 0.82, "DD-r²SCAN": 1.0, "HISS": 0.82, "r²SCAN": 0.54}, "its_width_at_0_K_eV": {"HSE06": 0.52, "DD-r²SCAN": 0.52, "HISS": 0.53}, "absorbed_light_that_frees_the_carrier_eV": {"HSE06": 3.16, "DD-r²SCAN": 3.4, "HISS": 3.24, "r²SCAN": 2.77}, "doubts_on_the_cross_section": "With the coupling at Rh_Hf(-2) instead, HSE06 gives 2e-21 cm².", "direct_multiphonon_cross_section_at_300_K_cm²": {"HSE06": 1.5e-19, "DD-r²SCAN": 2.4e-20, "HISS": 1.6e-19, "r²SCAN": 1.1e-18}, "its_range_among_the_hybrids_in_decades": 0.8, "in_HSE06": {"coupling_eV_per_u½Å": 0.025, "coupling_taken_at": "Rh_Hf(-3)", "Sommerfeld_factor_at_300_K": 0.0004, "coefficient_at_300_K_cm³_per_s": 1.3e-12, "cross_section_cm²": {"150 K": 5.1e-21, "450 K": 9.7e-19}, "its_activation_energy_near_300_K_eV": 0.12}}, "hole_capture": {"reaction": "Rh_Hf(-3) + h⁺ → Rh_Hf(-2)", "centre": "attractive", "energy_released_eV": {"HSE06": 3.62, "DD-r²SCAN": 4.12, "HISS": 4.45, "r²SCAN": 2.81}, "barrier_rests_on_an_extended_curve_in": "HSE06, DD-r²SCAN, HISS and r²SCAN", "barrier_on_the_curves_eV": {"HISS": "over 2.5"}, "Marcus's_barrier_eV": {"HSE06": 1.28, "DD-r²SCAN": 1.78, "HISS": 2.16, "r²SCAN": 0.65}, "emitted_light_eV": {"HSE06": 2.46, "DD-r²SCAN": 2.93, "HISS": 3.25, "r²SCAN": 1.7}, "its_width_at_0_K_eV": {"HSE06": 0.5, "DD-r²SCAN": 0.51, "HISS": 0.52, "r²SCAN": 0.49}, "absorbed_light_that_frees_the_carrier_eV": {"HSE06": 4.8, "DD-r²SCAN": 5.33, "HISS": 5.68, "r²SCAN": 3.93}, "doubts_on_the_cross_section": "In HSE06 the capture releases over three times its relaxation energy, where one vibration gives far too little, and other routes usually take over. An attractive centre often captures much faster through its hydrogen-like states.", "direct_multiphonon_cross_section_at_300_K_cm²": {"HSE06": "under 1e-24", "DD-r²SCAN": "under 1e-24", "HISS": "under 1e-24", "r²SCAN": 4.9e-20}, "in_HSE06": {"coupling_eV_per_u½Å": 0.022, "coupling_taken_at": "Rh_Hf(-2)", "Sommerfeld_factor_at_300_K": 27.0}}, "agreement_between_methods": {"the_level_lies": {"in the gap's upper half": "HSE06, DD-r²SCAN, HISS and r²SCAN"}, "the_lower_barrier_on_the_curves_is": {"the electron's": "HSE06, DD-r²SCAN, HISS and r²SCAN"}, "the_electron's_capture_is": {"inverted": "HSE06, DD-r²SCAN, HISS and r²SCAN"}, "the_hole's_capture_is": {"inverted": "HSE06, DD-r²SCAN, HISS and r²SCAN"}, "range_of_λ_among_the_hybrids_as_percent_of_its_mean": 4}, "atoms_in_HSE06": {"orbital_that_takes_the_carrier": "By Löwdin's projections at x = 0.5 and one k-point, which can make like atoms differ, it has 80% on Rh1 (mostly d) and 7% on O5 (mostly p), and 1% on the half of the atoms that is furthest from the defect.", "bonds_and_near_distances_that_change_most_Å_from_-2_to_-3": ["Hf1–O5 3.277 → 2.805", "O5–Rh1 2.559 → 2.965", "O6–Zr3 2.296 → 2.419", "Zr1–Rh1 2.841 → 2.734", "Zr2–Rh1 2.936 → 2.839", "Zr1–O7 2.235 → 2.331"], "columns": "atom | place at x = 0, in Å from the defect's middle | move to x = 1, in Å | moments at x = 0 and 1, in μB | Bader charges likewise", "nearest_atoms": ["Rh1 | 0.00 0.00 0.00 | -0.01 -0.03 -0.03 | 0.84 0.00 | 1.07 0.62", "O1 | -0.94 1.74 0.18 | -0.01 -0.03 0.00 | 0.01 0.00 | -1.26 -1.27", "O2 | 1.77 0.95 0.14 | -0.04 0.04 -0.03 | 0.00 0.00 | -1.27 -1.28", "O3 | 1.17 -1.63 -0.39 | 0.03 -0.03 0.01 | 0.00 0.00 | -1.30 -1.30", "O4 | -1.70 -1.13 -0.40 | -0.02 -0.03 0.01 | 0.00 0.00 | -1.30 -1.31", "O5 | 0.50 0.94 -2.33 | 0.17 0.20 -0.34 | 0.09 0.00 | -1.35 -1.38", "Zr1 | 2.33 -0.10 -1.62 | -0.10 0.03 0.03 | 0.00 0.00 | 2.71 2.66", "Zr2 | -0.35 -2.44 -1.60 | 0.00 0.06 0.01 | 0.00 0.00 | 2.71 2.68", "Zr3 | -0.37 2.65 -1.61 | 0.03 -0.11 0.03 | 0.00 0.00 | 2.71 2.69", "O6 | 1.25 3.62 -2.90 | 0.05 0.09 0.00 | 0.00 0.00 | -1.39 -1.38", "O7 | 3.89 -1.08 -2.89 | -0.01 -0.01 -0.01 | 0.00 0.00 | -1.39 -1.39", "O8 | 1.73 0.94 -4.88 | 0.01 0.01 -0.14 | 0.00 0.00 | -1.39 -1.38", "Hf1 | 2.63 2.62 -4.16 | -0.04 -0.04 0.04 | 0.00 0.00 | 2.77 2.78"]}, "curves_in_HSE06": {"columns": "x | Q in u½Å | the cell's energy in eV above its own minimum, of Rh_Hf(-2) | of Rh_Hf(-3). Brackets mark a point that the curve leaves out, as one charge's electrons are changing their state there or before it, and a dash one that wasn't obtained.", "points": ["-1.46 | -4.56 | 2.633 | (5.460)", "-1.11 | -3.47 | 1.427 | (4.119)", "-0.75 | -2.36 | 0.623 | 2.855", "-0.39 | -1.21 | 0.155 | 1.759", "0.00 | 0.00 | 0.000 | 0.896", "0.25 | 0.78 | 0.059 | 0.499", "0.50 | 1.57 | 0.229 | 0.220", "0.75 | 2.35 | 0.503 | 0.055", "1.00 | 3.13 | 0.875 | 0.000", "1.40 | 4.38 | 1.658 | 0.142", "1.82 | 5.68 | (2.689) | 0.614", "2.21 | 6.93 | – | 1.430", "2.60 | 8.13 | – | 2.653"]}, "host_crystal": {"primitive_cell_Å": ["0.0000 5.0511 0.0000", "-0.0077 0.0000 5.0781", "5.2654 0.0000 -0.0080"], "supercell_matrix": [[-2, 1, -1], [1, -2, -1], [-1, -2, 1]], "nearest_image_Å": 12.5, "means_over_directions_in_r²SCAN": {"optical_permittivity": 4.88, "static_permittivity": 23.6, "mean_longitudinal_optical_phonon_meV": 83}, "masses_of_one_band_and_valley_in_HSE06": {"electron": {"density_of_states": 1.8, "harmonic_mean": 1.8}, "hole": {"density_of_states": 2.5, "harmonic_mean": 1.7}}}, "notes_on_the_results": {"notes_with_values_in_HSE06_unless_they_name_another_method": ["This Rh_Hf(-2) lies 0.46 eV above the lowest that was found at that charge, and so is metastable. The level between the two charges' lowest states is at 4.08 eV from the valence band's edge."]}, "run_times": ["HSE06 relaxation and search for lower electronic states in our DFT code, 4 runs (144 atoms): 29 to 77 s each on one H100.", "HSE06 in our DFT code: both charges' relaxations, the points of both curves, and the searches for lower electronic states (144 atoms): 230 s on one H100.", "HSE06 relaxation of the perfect supercell, and band edges in the primitive cell, in our DFT code (144 atoms): 24 s on one H200.", "HSE06 electron–phonon couplings with the band edges in our DFT code (144 atoms): 147 s on one H100.", "DD-r²SCAN in our DFT code: both charges' relaxations, the points of both curves, and the searches for lower electronic states (144 atoms): 282 s on one H100.", "DD-r²SCAN relaxation of the perfect supercell, and band edges in the primitive cell, in our DFT code (144 atoms): 24 s on one H200.", "HISS in our DFT code: both charges' relaxations, the points of both curves, and the searches for lower electronic states (144 atoms): 391 s on one H100.", "HISS relaxation of the perfect supercell, and band edges in the primitive cell, in our DFT code (144 atoms): 34 s on one H200.", "r²SCAN in our DFT code: both charges' relaxations, the points of both curves, and the searches for lower electronic states (144 atoms): 1,068 s on 32 vCPUs (AMD EPYC 9755).", "r²SCAN relaxation of the perfect supercell, and band edges in the primitive cell, in our DFT code (144 atoms): 17 s on 32 vCPUs (AMD EPYC)."]}